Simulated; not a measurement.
{"series": "Ions by the loss of Cl from MoF₅₋ₙClₙ, in the gas", "what_changes": "the number of F ligands that Cl replaces, n", "about": "These values are gathered from the members' own records, and the series may have further members that aren't given here. A pair of members is compared in the methods that have both. The methods disagree on it if two put it in opposite orders, each by more than any stated margin, and it's otherwise too close to tell if one is within that margin. Signs are counted likewise. A percentage is null where the mean size is within the margin. Agreement between methods doesn't show that they're right.", "quantities": [{"quantity": "the threshold at 0 K of dissociative attachment, with the electron on what is lost, in eV", "methods_and_checks": ["A threshold is the least energy that an electron has to bring for the parts at rest, with no barrier or resonance calculated, and a negative one means that the step gives out energy. Single points in PySCF, in a triple-zeta basis with diffuse functions (quadruple zeta for CCSD(T)), on ωB97X-D3(BJ) structures, with a shared spin–orbit shift and, unless the value is vertical, zero-point energy. A member may never have been made. Each ion has the lowest form that any start reached. Other isomers weren't searched for, and may lie lower. Thresholds of attachment aren't checked against measurements."], "members": [{"member": "e⁻ + MoF4Cl → MoF4 + Cl⁻", "ωB97M-V": -1.02, "PBE0-D3(BJ)": -0.87, "r²SCAN-D4": -0.56, "B2GP-PLYP-D3(BJ)": -0.83, "CCSD(T)": -0.88}, {"member": "e⁻ + MoF3Cl2 → MoF3Cl + Cl⁻", "ωB97M-V": -1.26, "PBE0-D3(BJ)": -1.08, "r²SCAN-D4": -0.79, "B2GP-PLYP-D3(BJ)": -1.0, "CCSD(T)": -1.08}, {"member": "e⁻ + MoF2Cl3 → MoF2Cl2 + Cl⁻", "ωB97M-V": -1.43, "PBE0-D3(BJ)": -1.23, "r²SCAN-D4": -0.97, "B2GP-PLYP-D3(BJ)": -1.14, "CCSD(T)": -1.24}, {"member": "e⁻ + MoFCl4 → MoFCl3 + Cl⁻", "ωB97M-V": -1.66, "PBE0-D3(BJ)": -1.43, "r²SCAN-D4": -1.2, "B2GP-PLYP-D3(BJ)": -1.3, "CCSD(T)": -1.44}, {"member": "e⁻ + MoCl5 → MoCl4 + Cl⁻", "ωB97M-V": -1.91, "PBE0-D3(BJ)": -1.67, "r²SCAN-D4": -1.49, "B2GP-PLYP-D3(BJ)": -1.49, "CCSD(T)": -1.67}], "agreement": {"margin": 0.05, "all methods": {"on_each_member's_sign": {"agree": 5, "disagree": 0}, "on_each_pair's_order": {"agree": 10, "disagree": 0}}, "PBE0-D3(BJ) against ωB97M-V": {"on_each_member's_sign": {"agree": 5, "disagree": 0}, "on_each_pair's_order": {"agree": 10, "disagree": 0}, "mean_difference": 0.2, "mean_absolute_difference_as_percent_of_the_mean_size": 13.7, "mean_absolute_difference_in_changes_between_members_as_percent_of_their_mean_size": 10.6}, "r²SCAN-D4 against ωB97M-V": {"on_each_member's_sign": {"agree": 5, "disagree": 0}, "on_each_pair's_order": {"agree": 10, "disagree": 0}, "mean_difference": 0.454, "mean_absolute_difference_as_percent_of_the_mean_size": 31.2, "mean_absolute_difference_in_changes_between_members_as_percent_of_their_mean_size": 4.6}, "B2GP-PLYP-D3(BJ) against ωB97M-V": {"on_each_member's_sign": {"agree": 5, "disagree": 0}, "on_each_pair's_order": {"agree": 10, "disagree": 0}, "mean_difference": 0.304, "mean_absolute_difference_as_percent_of_the_mean_size": 20.9, "mean_absolute_difference_in_changes_between_members_as_percent_of_their_mean_size": 25.7}, "CCSD(T) against ωB97M-V": {"on_each_member's_sign": {"agree": 5, "disagree": 0}, "on_each_pair's_order": {"agree": 10, "disagree": 0}, "mean_difference": 0.194, "mean_absolute_difference_as_percent_of_the_mean_size": 13.3, "mean_absolute_difference_in_changes_between_members_as_percent_of_their_mean_size": 11.0}}}, {"quantity": "the threshold at 0 K of dissociative ionisation, in eV", "methods_and_checks": ["A threshold is the least energy that an electron has to bring for the parts at rest, with no barrier or resonance calculated, and a negative one means that the step gives out energy. Single points in PySCF, in a triple-zeta basis with diffuse functions (quadruple zeta for CCSD(T)), on ωB97X-D3(BJ) structures, with a shared spin–orbit shift and, unless the value is vertical, zero-point energy. A member may never have been made. Each ion has the lowest form that any start reached. Other isomers weren't searched for, and may lie lower. The check that follows covers only the members that are marked as within it. On 16 measured thresholds of dissociative ionisation (of halomethanes, three hydrides and three carbonyls), ωB97M-V is off by a mean of 0.25 eV (2.1%), which passes the limit of 3% that was set beforehand, as do its trends."], "members": [{"member": "e⁻ + MoF4Cl → MoF4⁺ + Cl + 2 e⁻", "ωB97M-V": 12.12, "PBE0-D3(BJ)": 12.13, "r²SCAN-D4": 12.2, "B2GP-PLYP-D3(BJ)": 12.14, "CCSD(T)": 12.17}, {"member": "e⁻ + MoF3Cl2 → MoF3Cl⁺ + Cl + 2 e⁻", "ωB97M-V": 11.73, "PBE0-D3(BJ)": 11.74, "r²SCAN-D4": 11.81, "B2GP-PLYP-D3(BJ)": 11.73, "CCSD(T)": 11.76}, {"member": "e⁻ + MoF2Cl3 → MoF2Cl2⁺ + Cl + 2 e⁻", "ωB97M-V": 11.34, "PBE0-D3(BJ)": 11.35, "r²SCAN-D4": 11.42, "B2GP-PLYP-D3(BJ)": 11.31, "CCSD(T)": 11.34}, {"member": "e⁻ + MoFCl4 → MoFCl3⁺ + Cl + 2 e⁻", "ωB97M-V": 11.04, "PBE0-D3(BJ)": 11.05, "r²SCAN-D4": 11.11, "B2GP-PLYP-D3(BJ)": 11.0, "CCSD(T)": 11.03}, {"member": "e⁻ + MoCl5 → MoCl4⁺ + Cl + 2 e⁻", "ωB97M-V": 10.65, "PBE0-D3(BJ)": 10.66, "r²SCAN-D4": 10.69, "B2GP-PLYP-D3(BJ)": 10.62, "CCSD(T)": 10.65}], "agreement": {"margin": 0.05, "all methods": {"on_each_member's_sign": {"agree": 5, "disagree": 0}, "on_each_pair's_order": {"agree": 10, "disagree": 0}}, "PBE0-D3(BJ) against ωB97M-V": {"on_each_member's_sign": {"agree": 5, "disagree": 0}, "on_each_pair's_order": {"agree": 10, "disagree": 0}, "mean_difference": 0.01, "mean_absolute_difference_as_percent_of_the_mean_size": 0.1, "mean_absolute_difference_in_changes_between_members_as_percent_of_their_mean_size": 0.0}, "r²SCAN-D4 against ωB97M-V": {"on_each_member's_sign": {"agree": 5, "disagree": 0}, "on_each_pair's_order": {"agree": 10, "disagree": 0}, "mean_difference": 0.07, "mean_absolute_difference_as_percent_of_the_mean_size": 0.6, "mean_absolute_difference_in_changes_between_members_as_percent_of_their_mean_size": 2.5}, "B2GP-PLYP-D3(BJ) against ωB97M-V": {"on_each_member's_sign": {"agree": 5, "disagree": 0}, "on_each_pair's_order": {"agree": 10, "disagree": 0}, "mean_difference": -0.016, "mean_absolute_difference_as_percent_of_the_mean_size": 0.2, "mean_absolute_difference_in_changes_between_members_as_percent_of_their_mean_size": 4.1}, "CCSD(T) against ωB97M-V": {"on_each_member's_sign": {"agree": 5, "disagree": 0}, "on_each_pair's_order": {"agree": 10, "disagree": 0}, "mean_difference": 0.014, "mean_absolute_difference_as_percent_of_the_mean_size": 0.2, "mean_absolute_difference_in_changes_between_members_as_percent_of_their_mean_size": 4.1}}}, {"quantity": "the threshold at 0 K of dissociative attachment, with the electron on what remains, in eV", "methods_and_checks": ["A threshold is the least energy that an electron has to bring for the parts at rest, with no barrier or resonance calculated, and a negative one means that the step gives out energy. Single points in PySCF, in a triple-zeta basis with diffuse functions (quadruple zeta for CCSD(T)), on ωB97X-D3(BJ) structures, with a shared spin–orbit shift and, unless the value is vertical, zero-point energy. A member may never have been made. Each ion has the lowest form that any start reached. Other isomers weren't searched for, and may lie lower. Thresholds of attachment aren't checked against measurements."], "members": [{"member": "e⁻ + MoF4Cl → MoF4⁻ + Cl", "note": "CCSD(T) is unsure, since its triples move it by 0.68 eV for this value.", "ωB97M-V": 0.11, "PBE0-D3(BJ)": 0.33, "r²SCAN-D4": 0.78, "B2GP-PLYP-D3(BJ)": 0.28, "CCSD(T)": 0.11}, {"member": "e⁻ + MoF3Cl2 → MoF3Cl⁻ + Cl", "note": "CCSD(T) is unsure, since its triples move it by 0.74 eV for this value.", "ωB97M-V": -0.19, "PBE0-D3(BJ)": 0.08, "r²SCAN-D4": 0.53, "B2GP-PLYP-D3(BJ)": 0.08, "CCSD(T)": -0.13}, {"member": "e⁻ + MoF2Cl3 → MoF2Cl2⁻ + Cl", "note": "CCSD(T) is unsure, since its triples move it by 0.83 eV for this value.", "ωB97M-V": -0.54, "PBE0-D3(BJ)": -0.2, "r²SCAN-D4": 0.26, "B2GP-PLYP-D3(BJ)": -0.16, "CCSD(T)": -0.37}, {"member": "e⁻ + MoFCl4 → MoFCl3⁻ + Cl", "note": "CCSD(T) is unsure, since its triples move it by 0.87 eV for this value.", "ωB97M-V": -0.84, "PBE0-D3(BJ)": -0.46, "r²SCAN-D4": -0.03, "B2GP-PLYP-D3(BJ)": -0.35, "CCSD(T)": -0.62}, {"member": "e⁻ + MoCl5 → MoCl4⁻ + Cl", "note": "CCSD(T) is unsure, since its triples move it by 0.87 eV for this value.", "ωB97M-V": -1.24, "PBE0-D3(BJ)": -0.84, "r²SCAN-D4": -0.43, "B2GP-PLYP-D3(BJ)": -0.65, "CCSD(T)": -0.98}], "agreement": {"margin": 0.05, "all methods": {"on_each_member's_sign": {"agree": 2, "disagree": 2, "too_close_to_tell": 1}, "on_each_pair's_order": {"agree": 10, "disagree": 0}}, "PBE0-D3(BJ) against ωB97M-V": {"on_each_member's_sign": {"agree": 4, "disagree": 1}, "on_each_pair's_order": {"agree": 10, "disagree": 0}, "mean_difference": 0.322, "mean_absolute_difference_as_percent_of_the_mean_size": 55.1, "mean_absolute_difference_in_changes_between_members_as_percent_of_their_mean_size": 14.0}, "r²SCAN-D4 against ωB97M-V": {"on_each_member's_sign": {"agree": 2, "disagree": 2, "too_close_to_tell": 1}, "on_each_pair's_order": {"agree": 10, "disagree": 0}, "mean_difference": 0.762, "mean_absolute_difference_as_percent_of_the_mean_size": 130.5, "mean_absolute_difference_in_changes_between_members_as_percent_of_their_mean_size": 11.0}, "B2GP-PLYP-D3(BJ) against ωB97M-V": {"on_each_member's_sign": {"agree": 4, "disagree": 1}, "on_each_pair's_order": {"agree": 10, "disagree": 0}, "mean_difference": 0.38, "mean_absolute_difference_as_percent_of_the_mean_size": 65.1, "mean_absolute_difference_in_changes_between_members_as_percent_of_their_mean_size": 31.6}, "CCSD(T) against ωB97M-V": {"on_each_member's_sign": {"agree": 5, "disagree": 0}, "on_each_pair's_order": {"agree": 10, "disagree": 0}, "mean_difference": 0.142, "mean_absolute_difference_as_percent_of_the_mean_size": 24.3, "mean_absolute_difference_in_changes_between_members_as_percent_of_their_mean_size": 20.3}}}]}